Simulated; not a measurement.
{"formula": "Sr5SnGe2", "space_group": "I4/mcm", "property": "orbital make-up of the electronic states", "method": {"name": "r²SCAN, with Löwdin's projections of the states", "program": "our DFT code", "known_error": "In our tests on 61 crystals, our DFT code and VASP agreed within 0.05 eV on a centre and 1 point on a share nine times in ten, but another choice of orbitals often changes a share by 10 to 60% of itself, and typically moves a centre by 0.1 eV, or by 0.3 for an early metal's d and 0.7 for a metal's p."}, "notes": ["Our DFT code projects the states on free atoms' orbitals, made orthogonal by Löwdin's method, and our own script averages over energy, so counts and shares are approximate.", "A shell's centre is the mean energy of the middle 80% of its filled states, over all its element's atoms, and its marks are the means around their 10% and 90% points. Its count includes its share of the bonds, so a formally empty shell has one too.", "Energies are from the Fermi level, and states are counted down to −17 eV. A shell may have gaps between its marks, so its centre is a mean and needn't be a level. Weight in a distant band can pull a mark far out, and the centre too.", "Densities of states are of both spins, and are converged to about 5%, except beside narrow peaks and in dips. Those at the Fermi level are averaged over about 0.1 eV, so beside a steep edge they take in its tail.", "The rest of the states lies in shells that aren't named, such as most elements' outer s, or in no orbital, as between the atoms. Most metals' empty p shells aren't projected on, so their neighbours' counts and shares take in part of that weight.", "The empty d shell of Sr is projected on for the shares, and not for the counts.", "The d shell of Sr is wide enough to take in part of the neighbours' states, so its weight at the Fermi level can be too high.", "These states are calculated without spin–orbit coupling, which would split Sn 5p."], "caution": "The crystal's structure or ground state is in some doubt; see the notes after the results.", "values": {"filled_shells": {"Sn 5s": {"electrons_per_atom": 1.7, "centre_eV": -6.52, "lower_mark_eV": -6.7, "upper_mark_eV": -5.7}, "Sn 5p": {"electrons_per_atom": 4.4, "centre_eV": -1.04, "lower_mark_eV": -2.1, "upper_mark_eV": -0.5}, "Ge 4s": {"electrons_per_atom": 1.6, "centre_eV": -7.54, "lower_mark_eV": -8.7, "upper_mark_eV": -5.6}, "Ge 4p": {"electrons_per_atom": 4.1, "centre_eV": -1.27, "lower_mark_eV": -2.9, "upper_mark_eV": -0.2}}, "states_at_the_fermi_level_per_eV_per_atom": 0.11, "mean_states_per_eV_per_atom_in_ranges_from_the_fermi_level": {"−1.5 to 0 eV": 0.87, "−0.3 to 0 eV": 0.77, "0 to 0.3 eV": 0.1, "0 to 1.5 eV": 0.38}, "shares_at_the_fermi_level_percent": {"Ge 4p": 47, "Sr 4d": 39, "Sn 5p": 5, "the rest": 8}, "states_at_the_fermi_level_per_eV_per_atom_of_its_element": {"Sr 4d": 0.07, "Sn 5s": 0.001, "Sn 5p": 0.045, "Ge 4s": 0.002, "Ge 4p": 0.21}}, "structure": {"cell": {"a": 8.287, "c": 16.063}, "sites": [["Sr", "4c", 0, 0, 0], ["Sr", "16l", 0.1784, 0.6784, 0.1354], ["Sn", "4a", 0, 0, 0.25], ["Ge", "8h", 0.387, 0.887, 0]], "relaxed_in": "r²SCAN", "starting_structure": "a calculated one from the Alexandria database"}, "ground_state": {"method": "r²SCAN", "program": "our DFT code", "energy_above_hull_meV_per_atom": 0, "magnetic_order": "none"}, "notes_on_the_results": {"notes": ["Within 1.5 eV of the Fermi level the density of states, per eV and atom and averaged over about 0.1 eV, is highest (1.22) at −0.80 eV. It stays above half of that from −1.43 to −0.58 eV. Within 1.5 eV of the Fermi level it is lowest (0.088) at +0.10 eV.", "The remaining notes are on the crystal's structure and ground state.", "The ground state's bands, in r²SCAN, touch or overlap only slightly, and that functional can close a real gap."]}, "run_times": {"this_property": ["Our DFT code, r²SCAN single point with density of states, 2 runs (16 atoms, 5×5×5 k-mesh, 9×9×9 k-mesh for the density of states): 39 s each on 16 vCPUs (AMD EPYC).", "Of these, the runs added for the analysis of the shells (methods run: r²SCAN) used 10 vCPU-minutes.", "Of these, the runs added for the analysis of the Fermi level (methods run: r²SCAN) used 10 vCPU-minutes.", "A calculation may also rest on runs that weren't added for it."]}}